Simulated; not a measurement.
{"formula": "Cs2NaBrF6", "space_group": "I4/mmm", "property": "effective masses", "method": {"name": "r²SCAN without spin–orbit coupling or phonons, as the bare bands' conductivity masses, averaged over each edge's carriers at 300 K", "program": "The DFT code and BoltzTraP2 26.3.1"}, "notes": ["A carrier's mass is the harmonic mean over directions.", "The distance to the next band is the least at one k-point, among the states within 0.1 eV of the edge.", "Coordinates of k are in the reciprocal axes of the conventional cell.", "The remaining notes are on the crystal's structure and ground state.", "The gap of a halide in r²SCAN is typically 25 to 35% too narrow, by our tests."], "caution": "Some of these results are doubtful; see the notes after them.", "structure": {"cell": {"a": 5.971, "c": 10.816}, "sites": [["Cs", "4d", 0, 0.5, 0.25], ["Na", "2a", 0, 0, 0], ["Br", "2b", 0, 0, 0.5], ["F", "4e", 0, 0, 0.2019], ["F", "8h", 0.2739, 0.2739, 0]], "relaxed_in": "r²SCAN", "starting_structure": "a calculated one from the Alexandria database"}, "values": {"electron_mass_mₑ": 3.6, "electron_masses_by_direction_mₑ": {"in the ab plane": 2.5, "along c": 24}, "electron_density_of_states_mass_mₑ": 10, "effective_density_of_conduction_states_at_300_K_per_cm3": 8e+20, "conduction_bottom_at": "near k = (0.4, 0, 0)", "distance_to_the_next_conduction_band_eV": 0.0, "hole_mass_mₑ": 3.8, "hole_masses_by_direction_mₑ": {"in the ab plane": 3.3, "along c": 5.3}, "hole_density_of_states_mass_mₑ": 14, "effective_density_of_valence_states_at_300_K_per_cm3": 1.3e+21, "valence_top_at": "near k = (0.14, 0.14, 1)", "distance_to_the_next_valence_band_eV": 0.0}, "ground_state": {"method": "r²SCAN", "program": "dft", "energy_above_hull_meV_per_atom": 33, "magnetic_order": "none"}, "notes_on_the_results": {"on_the_method": {"known_error": "We have no test on bands as narrow as its electrons' and holes', whose masses depend strongly on the functional, and whose real carriers often hop as small polarons."}}, "run_times": {"this_property": ["r²SCAN single point with band energies, 3 runs (10 atoms, 75 k-points): from 5 s (bands at 14 k-points) to 9 s (bands at 30 k-points) on 4 vCPUs, summing to 21 s.", "r²SCAN single point with band energies, 4 runs (10 atoms, 75 k-points): from 8 s (bands at 263 k-points) to 22 s (bands at 320 k-points) on 16 vCPUs (Intel Xeon), summing to 49 s.", "BoltzTraP2, band interpolation and Boltzmann transport (10 atoms, 8 bands, 457 irreducible k-points): 11 s on 4 vCPUs (AMD EPYC).", "Together these used 15 vCPU-minutes."]}}